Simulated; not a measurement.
{"formula": "TaNiCuAl", "space_group": "F-43m", "property": "relaxed structure and formation energy", "method": {"name": "r²SCAN", "program": "dft", "known_error": "On alloys and other crystals with few anions or none in our tests, it missed measured formation enthalpies by 0.05 eV per atom and volumes by 1.5% on average. Its competing phases and elements may have used any of our builds. Put on one zero, their energies agreed within 0.13 meV per atom in nine of ten, but about one magnetic run in fifty ended in another state."}, "notes": ["A learned potential took the relaxation's first steps, and DFT finished it. No distortion of lower symmetry was looked for, except any that an order of spins or orbitals brings, so the crystal may be unstable against one.", "The values with spin–orbit coupling rest on a further run, with no atom moved. All the others leave it out.", "The hull is built from a list of measured and predicted phases of these elements, in the same method. Most of those were relaxed by a learned potential and then loosely by DFT, which in a few left the potential's cell as it was.", "In our tests the cohesive energies of 22 transition metals missed by 0.4 eV per atom on average, and a compound carries its elements' errors in proportion.", "The states at the Fermi level are averaged over about 0.1 eV.", "The formation energy is relative to bcc Ta, ferromagnetic fcc Ni, fcc Cu and fcc Al.", "Our list of phases has no other structure of this formula, so none was compared."], "structure": {"cell": {"a": 5.99}, "sites": [["Ta", "4a", 0, 0, 0], ["Ni", "4c", 0.25, 0.25, 0.25], ["Cu", "4d", 0.75, 0.75, 0.75], ["Al", "4b", 0.5, 0.5, 0.5]], "relaxed_in": "r²SCAN", "before_relaxation": {"source": "a calculated one from the Open Quantum Materials Database", "space_group": "F-43m", "cell": {"a": 6.026}, "sites": [["Ta", "4a", 0, 0, 0], ["Ni", "4c", 0.25, 0.25, 0.25], ["Cu", "4d", 0.75, 0.75, 0.75], ["Al", "4b", 0.5, 0.5, 0.5]]}}, "values": {"formation_energy_eV_per_atom": -0.286, "energy_above_hull_meV_per_atom": 85, "cohesive_energy_eV_per_atom": 5.31, "band_gap_eV": 0.0, "states_at_fermi_level_per_eV_per_atom": 0.43, "unenhanced_sommerfeld_coefficient_mJ_per_K2_per_mol_of_atoms": 1.02, "density_g_per_cm3": 10.21, "volume_Å3_per_atom": 13.43, "magnetic_order": "none", "formation_energy_with_spin_orbit_eV_per_atom": -0.283, "band_gap_with_spin_orbit_eV": 0.0, "states_at_fermi_level_with_spin_orbit_per_eV_per_atom": 0.44, "dimensions_of_bonding": 3, "is_polar": false, "nearest_neighbours_Å": {"Ni–Al": 2.59, "Ta–Cu": 2.59}, "neighbours": {"Ta": "4 Cu at 2.59 Å, 4 Ni at 2.59 Å and 6 Al at 2.99 Å", "Ni": "4 Al at 2.59 Å, 4 Ta at 2.59 Å and 6 Cu at 2.99 Å", "Cu": "4 Ta at 2.59 Å, 4 Al at 2.59 Å and 6 Ni at 2.99 Å", "Al": "4 Ni at 2.59 Å, 4 Cu at 2.59 Å and 6 Ta at 2.99 Å"}, "lowest_mixture_of_other_formulas": [{"formula": "NiAl", "space_group": "Pm-3m", "share_of_atoms": 0.333, "formation_energy_eV_per_atom": -0.676, "structure_is_from": "the Materials Project"}, {"formula": "Ta2Ni", "space_group": "I4/mcm", "share_of_atoms": 0.25, "formation_energy_eV_per_atom": -0.253, "structure_is_from": "the Materials Project"}, {"formula": "TaCuAl", "space_group": "Cmcm", "share_of_atoms": 0.25, "formation_energy_eV_per_atom": -0.33, "structure_is_from": "our own calculations"}, {"formula": "Cu", "share_of_atoms": 0.167}], "energy_above_that_mixture_meV_per_atom": 85}, "notes_on_the_results": {"notes": ["No lower state came from starting with parallel or opposed spins."]}, "run_times": {"relaxation_and_ground_state": ["The learned potential PET-OMat, first guess at the structure, which DFT may not use (4 atoms): 7 s on 4 vCPUs (AMD EPYC).", "r²SCAN single point, 8 runs: from 6 s (4 atoms, 9×9×9 k-mesh, light settings) to 29 s (8 atoms, 432 k-points, spin-polarised, light settings) on 4 vCPUs (Intel Xeon), summing to 95 s.", "r²SCAN relaxation, 2 runs (4 atoms, 4 steps): 10 s (9×9×9 k-mesh) and 23 s (16×16×16 k-mesh) on 4 vCPUs (Intel Xeon).", "r²SCAN single point with band energies (4 atoms, 9×9×9 k-mesh, bands at 145 k-points): 18 s on 4 vCPUs (Intel Xeon).", "r²SCAN single point with density of states (4 atoms, 14×14×14 k-mesh): 17 s on 4 vCPUs (Intel Xeon).", "r²SCAN+SOC single point with density of states (4 atoms, 14×14×14 k-mesh): 6 s on 16 vCPUs (AMD EPYC).", "Together these used 13 vCPU-minutes."]}}